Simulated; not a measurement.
{"formula": "Ag2InGaS4", "space_group": "I-4", "property": "surface energy and band edges", "of": {"face": "(1 0 2)", "terminations": ["Ag2InGaS3, with S at 0.18 Å beneath it as cut", "S, with Ag2InGaS3 at 0.18 Å beneath it as cut"]}, "method": {"name": "r²SCAN on a slab, with HSE06 for the band edges that are marked so", "program": "dft", "known_error": "In our tests on ten faces, ionisation energies were on average 0.4 eV off in HSE06 and 0.8 in r²SCAN, and up to 1.1 and 1.7 too low (MgO), and seven faces' affinities 0.3 and 0.4 eV off on average, and up to 0.9 and 1.2; the surface energy is untested."}, "notes": ["The band edges are the crystal's own, and leave out the face's states in the gap, which either side may hold.", "The cut breaks 4.3 Ag–S (2.55 to 2.57 Å), 2.2 Ga–S (2.29 Å) and 2.2 In–S (2.48 Å) bonds per nm², for the two new faces together.", "The slab's two sides differ, so its energy and stress are their means, and any pair of numbers is in the order of the terminations.", "The slab is bare and stoichiometric. A learned potential (PET-OMat) chose its cut and starting positions, from which r²SCAN relaxed it, with its middle held. A reconstruction may have been missed.", "The remaining notes are on the crystal's structure and ground state.", "r²SCAN puts Cu's and Ag's filled d levels too high, so such a compound's gap is typically 0.6 to 1.1 eV too narrow, and can close."], "structure": {"cell": {"a": 5.823, "c": 10.873}, "sites": [["Ag", "2a", 0, 0, 0], ["Ag", "2c", 0, 0.5, 0.25], ["In", "2b", 0, 0, 0.5], ["Ga", "2d", 0, 0.5, 0.75], ["S", "8g", 0.2244, 0.2653, 0.6316]], "relaxed_in": "r²SCAN", "starting_structure": "a calculated one from the Materials Project", "slab": {"atoms": 72, "thickness_A": 17.9, "surface_cell": {"a": 5.82, "b": 15.93, "gamma": 90.0}}}, "values": {"mean_surface_energy_J_per_m2": 0.5, "ionisation_energy_eV": [6.03, 6.0], "electron_affinity_eV": [4.86, 4.83], "ionisation_energy_hse06_eV": [6.5, 6.47], "electron_affinity_hse06_eV": [4.66, 4.63], "filled_surface_states_above_valence_top_eV": 0.27, "mean_tensile_surface_stress_averaged_over_directions_N_per_m": 0.2, "outer_atoms_move_out_from_slab_middle_A": [{"S": {"least": 0.16, "greatest": 0.34}, "In": -0.76, "Ga": -0.46, "Ag": {"least": -0.61, "greatest": -0.38}}, {"S": 0.4}]}, "ground_state": {"method": "r²SCAN", "program": "dft", "energy_above_hull_meV_per_atom": 0, "magnetic_order": "none"}, "run_times": {"this_property": ["The learned potential PET-OMat, first guess at the structure, which DFT may not use (8 atoms): 8 s on 4 vCPUs (Intel Xeon).", "The learned potential PET-OMat, screening and relaxations of candidate slabs, 3 runs (at most 128 atoms): from 1.7 min (1 face) to 3.8 min (14 faces) on 16 vCPUs, summing to 7.3 min.", "r²SCAN single point, 13 runs: from 14 s (48 atoms, 3 k-points, cell with vacuum) to 15 min (144 atoms, 20 k-points, cell with vacuum) on 16 vCPUs, summing to 24 min.", "r²SCAN single point, 10 runs: from 7 s (8 atoms, 54 k-points) to 57 s (24 atoms, 12 k-points, cell with vacuum) on 4 vCPUs, summing to 4.0 min.", "r²SCAN relaxation in a fixed cell, 2 runs (24 atoms, 9 k-points, cell with vacuum, 4 steps): 22 to 33 s each on 4 vCPUs (AMD EPYC 9R45).", "r²SCAN relaxation in a fixed cell, 6 runs (cell with vacuum): from 23 s (24 atoms, 9 k-points, 6 steps) to 76 s (72 atoms, 6 k-points, 6 steps) on 16 vCPUs (AMD EPYC), summing to 3.8 min.", "r²SCAN single point with band energies, 4 runs (cell with vacuum): from 39 s (32 atoms, 12 k-points, bands at 29 k-points) to 2.9 min (72 atoms, 8 k-points, bands at 22 k-points) on 16 vCPUs (AMD EPYC), summing to 5.5 min.", "r²SCAN single point with band energies, 2 runs (8 atoms, bands at 1 k-point): 6 s (4×4×4 k-mesh) and 7 s (75 k-points) on 4 vCPUs (AMD EPYC).", "HSE06 single point (8 atoms, 75 k-points): 20 s on 16 vCPUs (Intel Xeon).", "HSE06 single point, 4 runs (cell with vacuum): from 2.3 min (24 atoms, 4 k-points) to 9.6 min (48 atoms, 3 k-points) on 16 vCPUs (AMD EPYC), summing to 20 min.", "Together these used 17 vCPU-hours.", "These runs were for 5 cuts of its faces together."]}}